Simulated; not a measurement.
{"formula": "SrCu3Ag2", "space_group": "P6/mmm", "property": "relaxed structure and formation energy", "method": {"name": "r²SCAN", "program": "dft", "known_error": "On alloys and other crystals with few anions or none in our tests, it missed measured formation enthalpies by 0.05 eV per atom and volumes by 1.5% on average. Its competing phases and elements may have used any of our builds. Put on one zero, their energies agreed within 0.13 meV per atom in nine of ten, but about one magnetic run in fifty ended in another state."}, "notes": ["A learned potential took the relaxation's first steps, and DFT finished it. No distortion of lower symmetry was looked for, except any that an order of spins or orbitals brings, so the crystal may be unstable against one.", "The hull is built from a list of measured and predicted phases of these elements, in the same method. Most of those were relaxed by a learned potential and then loosely by DFT, which in a few left the potential's cell as it was.", "In our tests the cohesive energies of 22 transition metals missed by 0.4 eV per atom on average, and a compound carries its elements' errors in proportion.", "The states at the Fermi level are averaged over about 0.1 eV.", "The formation energy is relative to fcc Sr (ferromagnetic in r²SCAN, unlike the real metal; the moments lower that metal by about 8 meV per Sr atom), fcc Cu and fcc Ag.", "Our list of phases has no other structure of this formula, so none was compared."], "structure": {"cell": {"a": 5.408, "c": 4.277}, "sites": [["Sr", "1a", 0, 0, 0], ["Cu", "3g", 0.5, 0, 0.5], ["Ag", "2c", "1/3", "2/3", 0]], "relaxed_in": "r²SCAN", "before_relaxation": {"source": "a calculated one from the Open Quantum Materials Database", "space_group": "P6/mmm", "cell": {"a": 5.437, "c": 4.31}, "sites": [["Sr", "1a", 0, 0, 0], ["Cu", "3g", 0.5, 0, 0.5], ["Ag", "2c", "1/3", "2/3", 0]]}}, "values": {"formation_energy_eV_per_atom": -0.043, "energy_above_hull_meV_per_atom": 101, "cohesive_energy_eV_per_atom": 3.25, "band_gap_eV": 0.0, "states_at_fermi_level_per_eV_per_atom": 0.39, "unenhanced_sommerfeld_coefficient_mJ_per_K2_per_mol_of_atoms": 0.92, "density_g_per_cm3": 7.57, "volume_Å3_per_atom": 18.05, "magnetic_order": "none", "dimensions_of_bonding": 3, "is_polar": false, "nearest_neighbours_Å": {"Cu–Ag": 2.65, "Sr–Ag": 3.12}, "neighbours": {"Sr": "6 Ag at 3.12 Å and 12 Cu at 3.45 Å", "Cu": "4 Ag at 2.65 Å, 4 Cu at 2.70 Å and 4 Sr at 3.45 Å [icosahedron]", "Ag": "6 Cu at 2.65 Å, 3 Ag at 3.12 Å and 3 Sr at 3.12 Å"}, "lowest_mixture_of_other_formulas": [{"formula": "SrAg2", "space_group": "Imma", "share_of_atoms": 0.5, "formation_energy_eV_per_atom": -0.287, "structure_is_from": "the Materials Project"}, {"formula": "Cu", "share_of_atoms": 0.5}], "energy_above_that_mixture_meV_per_atom": 101}, "notes_on_the_results": {"notes": ["No lower state came from starting with parallel spins."]}, "run_times": {"relaxation_and_ground_state": ["The learned potential PET-MAD, first guess at the structure, which DFT may not use (6 atoms): 10 s on 4 vCPUs (Intel Xeon).", "r²SCAN single point, 5 runs (6 atoms): from 4 s (392 k-points, light settings) to 12 s (392 k-points, spin-polarised, light settings) on 4 vCPUs (AMD EPYC), summing to 37 s.", "r²SCAN relaxation (6 atoms, 441 k-points, 6 steps): 10 s on 4 vCPUs (AMD EPYC).", "r²SCAN single point with band energies (6 atoms, 576 k-points, bands at 166 k-points): 7 s on 4 vCPUs (AMD EPYC).", "Together these used 4.3 vCPU-minutes."]}}